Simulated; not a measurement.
{"material": "amorphous HfSiO₄ on InAs", "family": "amorphous insulators on silicon, germanium and other cubic channels", "design": {"channel": "InAs", "host": "Si", "guest": "Hf", "share": 0.5, "nitrogen": 0}, "what": "one periodic stack of amorphous HfSiO₄ and InAs(001), with two interfaces", "formula": "Hf27In48As40O120Si27", "method": "A stack is periodic, with two abrupt interfaces on InAs(001), and has no native oxide, interlayer, hydrogen or fixed charge. Both of the channel's faces end in In. The insulator has just enough extra anions to take the electrons of the faces' cut bonds. The insulator was melted and quenched between the faces by the learned potential PET-MAD, with every mass set to 25 u, under restraints that keep the channel whole, its back bonds free of anions, the anions apart and the film unpolarised. Then r²SCAN relaxed it for up to about eight steps at one k-point, with the channel's inner planes held, and lined up the two sides by the potentials at their atoms. The insulator's edges are medians over 6 cells of the glass alone, which PET-MAD quenched and r²SCAN relaxed. They are from PBE0 with 1/ε∞ of exact exchange, in one snapshot of PET-MAD's zero-point and 300 K vibrations. The channel's edges are HSE06's at r²SCAN's lattice, with the valence edge raised as spin–orbit coupling raises r²SCAN's. The code is our DFT code, but for the channel's lattice and spin–orbit shift and the glass's ε∞, which are VASP's.", "check_against_measurements": {"summary": "This method failed its check, against internal photoemission from one group on 12 channels and photoemission from seven groups on silicon. Between channels, a change in the insulator's conduction edge over the channel's valence edge was 0.68 eV off (root mean square), where 0.5 was allowed and predicting no change gives 0.70. A change of insulator was 0.69 eV off for electrons, against 0.64, and 0.87 for holes, against 0.92. Without silica, both were about twice as far off as predicting no change. Against internal photoemission, the conduction edges of insulators other than silica lay 0.5 eV too low on silicon, on average, and 0.5 eV too high on germanium. Barriers for holes were 0.7 eV too high on average, and Al₂O₃'s and HfO₂'s on silicon 0.9 to 2.3 eV too high. Nine of the alloy channels weren't compared, SiGe among them. The channel's gap, which the barrier for electrons subtracts, is unchecked, as are the density, the permittivity and the bonds.", "properties": {}}, "caveats": ["The potential feels no long-range field, and it sets where the ions near the interface end up, and so the interface's dipole. Melting eight pairs again in r²SCAN moved their mean barriers by up to 0.7 eV, and the standard errors leave that out.", "A stack has a gap if r²SCAN gives it over 0.3 eV at its one k-point. The others are averaged in, and the mean is unsound if they are the majority.", "By our own rule, a cell is partly crystallised if its cations' strongest Bragg peak is over half a perfect crystal's. Glassy ones have 0.15 to 0.4 of it, and some lie between.", "The hybrid's gaps of these glasses can miss those of real films by about 2 eV either way. Silica's is 9.9 eV against a measured 8.9 (Afanas'ev and Stesmans, 2000)."], "this_stack": {"electron_barrier_ev": 4.485, "hole_barrier_ev": 2.839, "r2scan_gap_at_one_k_point_ev": 1.354}, "mean_of_all_stacks": {"electron_barrier_ev": 4.222, "hole_barrier_ev": 3.103, "percent_with_a_gap": 100.0}, "partly_crystallised": false, "strongest_bragg_peak_of_the_cations": 0.158, "mean_atom_of_the_channel_faces": {"bonds_to_insulator_anions": 2.25, "bonds_to_insulator_cations": 0.25, "bonds_along_the_face": 0.0, "share_with_under_four_bonds": 0.062}, "largest_force_left_ev_angstrom": 0.154, "quench_ps": 13.8, "structure_from_learned_potential": {"lattice_angstrom": [[12.219, 0.0, 0.0], [0.0, 12.219, 0.0], [0.0, 0.0, 33.514]], "sites_fractional": [["In", 0.9969, 0.008, 0.4535], ["In", 0.2602, 0.2909, 0.4453], ["In", 0.9989, 0.5422, 0.4653], ["In", 0.2532, 0.754, 0.4475], ["In", 0.4883, 0.9955, 0.4509], ["In", 0.7262, 0.2289, 0.459], ["In", 0.4963, 0.511, 0.443], ["In", 0.704, 0.7229, 0.463], ["As", 0.1052, 0.3957, 0.4104], ["As", 0.3697, 0.1344, 0.4102], ["As", 0.1173, 0.8813, 0.4093], ["As", 0.3685, 0.6314, 0.4009], ["As", 0.625, 0.3648, 0.4102], ["As", 0.8683, 0.1294, 0.411], ["As", 0.6273, 0.874, 0.412], ["As", 0.8618, 0.6348, 0.4161], ["In", 0.0005, 0.2524, 0.3646], ["In", 0.2478, 0.0021, 0.3643], ["In", 0.9933, 0.7471, 0.3659], ["In", 0.2431, 0.4957, 0.3623], ["In", 0.501, 0.2497, 0.3631], ["In", 0.7504, 0.9978, 0.3648], ["In", 0.506, 0.7564, 0.363], ["In", 0.7518, 0.4989, 0.367], ["As", 0.125, 0.125, 0.319], ["As", 0.375, 0.375, 0.319], ["As", 0.125, 0.625, 0.319], ["As", 0.375, 0.875, 0.319], ["As", 0.625, 0.125, 0.319], ["As", 0.875, 0.375, 0.319], ["As", 0.625, 0.625, 0.319], ["As", 0.875, 0.875, 0.319], ["In", 0.0, 0.0, 0.2734], ["In", 0.25, 0.25, 0.2734], ["In", 0.0, 0.5, 0.2734], ["In", 0.25, 0.75, 0.2734], ["In", 0.5, 0.0, 0.2734], ["In", 0.75, 0.25, 0.2734], ["In", 0.5, 0.5, 0.2734], ["In", 0.75, 0.75, 0.2734], ["As", 0.125, 0.375, 0.2279], ["As", 0.375, 0.125, 0.2279], ["As", 0.125, 0.875, 0.2279], ["As", 0.375, 0.625, 0.2279], ["As", 0.625, 0.375, 0.2279], ["As", 0.875, 0.125, 0.2279], ["As", 0.625, 0.875, 0.2279], ["As", 0.875, 0.625, 0.2279], ["In", 0.0, 0.25, 0.1823], ["In", 0.25, 0.0, 0.1823], ["In", 0.0, 0.75, 0.1823], ["In", 0.25, 0.5, 0.1823], ["In", 0.5, 0.25, 0.1823], ["In", 0.75, 0.0, 0.1823], ["In", 0.5, 0.75, 0.1823], ["In", 0.75, 0.5, 0.1823], ["As", 0.125, 0.125, 0.1367], ["As", 0.375, 0.375, 0.1367], ["As", 0.125, 0.625, 0.1367], ["As", 0.375, 0.875, 0.1367], ["As", 0.625, 0.125, 0.1367], ["As", 0.875, 0.375, 0.1367], ["As", 0.625, 0.625, 0.1367], ["As", 0.875, 0.875, 0.1367], ["In", 0.9929, 0.0072, 0.094], ["In", 0.246, 0.2611, 0.0916], ["In", 0.9969, 0.5047, 0.0932], ["In", 0.2427, 0.76, 0.0922], ["In", 0.4986, 0.0047, 0.0918], ["In", 0.7411, 0.2572, 0.0898], ["In", 0.495, 0.504, 0.0884], ["In", 0.7456, 0.7549, 0.0914], ["As", 0.1242, 0.3927, 0.0464], ["As", 0.3877, 0.1456, 0.0494], ["As", 0.1184, 0.8912, 0.0474], ["As", 0.3678, 0.6411, 0.0467], ["As", 0.6258, 0.3831, 0.0367], ["As", 0.873, 0.1307, 0.0485], ["As", 0.6316, 0.8894, 0.0428], ["As", 0.8804, 0.6365, 0.0484], ["In", 0.002, 0.2556, 0.0041], ["In", 0.2281, 0.0465, 0.0133], ["In", 0.9985, 0.7624, 0.0003], ["In", 0.2081, 0.5543, 0.0022], ["In", 0.5029, 0.2478, 0.991], ["In", 0.7848, 0.9876, 0.9984], ["In", 0.4986, 0.7683, 0.0029], ["In", 0.7762, 0.5069, 0.999], ["Hf", 0.5786, 0.0882, 0.7848], ["Si", 0.7647, 0.0405, 0.5849], ["O", 0.4846, 0.9904, 0.5149], ["O", 0.5895, 0.9326, 0.652], ["O", 0.191, 0.5706, 0.7721], ["O", 0.8996, 0.3894, 0.9788], ["Si", 0.3964, 0.8477, 0.7763], ["O", 0.612, 0.5904, 0.4708], ["O", 0.8077, 0.5205, 0.7059], ["O", 0.1241, 0.6537, 0.4718], ["O", 0.5323, 0.1197, 0.9507], ["Hf", 0.656, 0.4465, 0.7924], ["Si", 0.0265, 0.6602, 0.5792], ["O", 0.8883, 0.4725, 0.9055], ["O", 0.2945, 0.5487, 0.9442], ["O", 0.7492, 0.0748, 0.9438], ["O", 0.9279, 0.3742, 0.5709], ["O", 0.6429, 0.3809, 0.5807], ["Si", 0.2997, 0.43, 0.5137], ["O", 0.1588, 0.19, 0.987], ["O", 0.9454, 0.1615, 0.9584], ["O", 0.23, 0.2862, 0.8316], ["O", 0.0084, 0.6278, 0.8148], ["O", 0.2994, 0.1924, 0.6804], ["Si", 0.941, 0.8897, 0.6128], ["O", 0.495, 0.7514, 0.5295], ["O", 0.6605, 0.9598, 0.8125], ["O", 0.6115, 0.7792, 0.5935], ["Hf", 0.8847, 0.8533, 0.9097], ["O", 0.7996, 0.6446, 0.8732], ["O", 0.2105, 0.3784, 0.5907], ["Hf", 0.7151, 0.4271, 0.6737], ["O", 0.2603, 0.3621, 0.9046], ["Si", 0.3504, 0.4329, 0.9295], ["O", 0.0009, 0.7388, 0.9099], ["O", 0.5411, 0.1736, 0.555], ["Si", 0.7921, 0.5659, 0.9115], ["O", 0.0001, 0.5202, 0.7455], ["O", 0.1222, 0.8793, 0.7208], ["O", 0.7677, 0.1284, 0.7757], ["Si", 0.2997, 0.9477, 0.601], ["O", 0.6157, 0.115, 0.4813], ["O", 0.8973, 0.8194, 0.7773], ["Si", 0.8691, 0.374, 0.5247], ["O", 0.8144, 0.5953, 0.7761], ["O", 0.1589, 0.15, 0.8925], ["Hf", 0.2346, 0.8544, 0.855], ["O", 0.896, 0.0002, 0.7404], ["O", 0.4745, 0.7652, 0.6564], ["Si", 0.159, 0.6488, 0.5222], ["O", 0.0014, 0.2412, 0.8428], ["Hf", 0.6396, 0.1514, 0.8997], ["O", 0.8157, 0.9284, 0.603], ["O", 0.4146, 0.3354, 0.7209], ["O", 0.7918, 0.3592, 0.8058], ["O", 0.6052, 0.7736, 0.7366], ["O", 0.6753, 0.5019, 0.9192], ["Si", 0.582, 0.0761, 0.5272], ["O", 0.8628, 0.3953, 0.6454], ["O", 0.0746, 0.4125, 0.8067], ["Hf", 0.2474, 0.2083, 0.9365], ["Hf", 0.6543, 0.118, 0.6782], ["O", 0.1255, 0.5257, 0.8766], ["O", 0.3605, 0.8824, 0.4657], ["O", 0.8222, 0.2637, 0.5067], ["O", 0.6611, 0.1673, 0.8395], ["O", 0.0895, 0.9125, 0.8599], ["O", 0.9986, 0.5517, 0.6065], ["O", 0.8048, 0.1614, 0.6983], ["O", 0.5213, 0.7563, 0.8783], ["Hf", 0.9658, 0.8537, 0.7178], ["O", 0.9627, 0.7667, 0.595], ["O", 0.4703, 0.9563, 0.7662], ["O", 0.5168, 0.65, 0.9614], ["O", 0.8969, 0.8779, 0.9713], ["O", 0.6026, 0.528, 0.6538], ["O", 0.0056, 0.0164, 0.5119], ["O", 0.3623, 0.4234, 0.4709], ["Hf", 0.6463, 0.8523, 0.8636], ["Si", 0.8867, 0.5857, 0.7344], ["Si", 0.5905, 0.7125, 0.7796], ["O", 0.021, 0.9783, 0.5896], ["O", 0.2617, 0.729, 0.8931], ["O", 0.1471, 0.7018, 0.977], ["O", 0.7256, 0.8443, 0.9147], ["O", 0.9078, 0.0607, 0.8256], ["Si", 0.5852, 0.4323, 0.894], ["Hf", 0.119, 0.3682, 0.8676], ["O", 0.3765, 0.9823, 0.6855], ["O", 0.6836, 0.7464, 0.813], ["Si", 0.6114, 0.7209, 0.5491], ["O", 0.3261, 0.9753, 0.8724], ["O", 0.6366, 0.0044, 0.7235], ["O", 0.4278, 0.8928, 0.5947], ["O", 0.8327, 0.8576, 0.8493], ["O", 0.4174, 0.3224, 0.6142], ["O", 0.6993, 0.1147, 0.6172], ["O", 0.6102, 0.5889, 0.5577], ["Hf", 0.4278, 0.0093, 0.922], ["O", 0.5679, 0.1864, 0.732], ["O", 0.4968, 0.1379, 0.6511], ["O", 0.5852, 0.5837, 0.7754], ["O", 0.3736, 0.8092, 0.7303], ["Si", 0.3724, 0.098, 0.6599], ["O", 0.2152, 0.6838, 0.6842], ["Si", 0.9919, 0.0701, 0.5557], ["Hf", 0.1258, 0.6404, 0.9178], ["Hf", 0.4255, 0.7027, 0.9189], ["O", 0.2169, 0.2593, 0.7473], ["O", 0.6345, 0.3955, 0.7277], ["Hf", 0.2445, 0.5552, 0.7165], ["O", 0.2239, 0.3155, 0.5097], ["O", 0.2659, 0.731, 0.5115], ["O", 0.9301, 0.0173, 0.9032], ["O", 0.9625, 0.2045, 0.7576], ["O", 0.5392, 0.3323, 0.7875], ["O", 0.0128, 0.6288, 0.5307], ["Hf", 0.5253, 0.8919, 0.7083], ["Si", 0.9716, 0.4314, 0.9403], ["O", 0.8122, 0.6213, 0.9548], ["O", 0.0541, 0.527, 0.956], ["O", 0.2312, 0.407, 0.6926], ["O", 0.2007, 0.5164, 0.521], ["Si", 0.8629, 0.1317, 0.7394], ["O", 0.3597, 0.5283, 0.6221], ["O", 0.4385, 0.1306, 0.8104], ["Si", 0.8665, 0.1196, 0.9256], ["O", 0.5691, 0.998, 0.8869], ["O", 0.7744, 0.4666, 0.5245], ["Hf", 0.103, 0.2471, 0.7873], ["O", 0.4592, 0.4773, 0.9059], ["O", 0.8108, 0.1988, 0.8914], ["O", 0.6443, 0.2816, 0.6593], ["Si", 0.8964, 0.4658, 0.6081], ["Hf", 0.8588, 0.6972, 0.8193], ["O", 0.9544, 0.8894, 0.6604], ["Si", 0.2902, 0.2976, 0.7096], ["Hf", 0.3755, 0.8569, 0.5249], ["Hf", 0.1002, 0.3351, 0.5515], ["O", 0.0662, 0.1826, 0.5575], ["O", 0.6805, 0.0103, 0.5488], ["O", 0.2829, 0.8576, 0.7998], ["O", 0.7136, 0.7588, 0.5221], ["O", 0.4743, 0.7598, 0.7983], ["O", 0.9883, 0.4024, 0.5032], ["O", 0.7896, 0.5367, 0.5953], ["O", 0.9263, 0.6984, 0.7136], ["O", 0.3779, 0.1661, 0.8968], ["Si", 0.5332, 0.3134, 0.74], ["O", 0.8669, 0.1077, 0.5655], ["O", 0.6086, 0.4593, 0.8486], ["Hf", 0.0481, 0.0711, 0.8578], ["O", 0.1572, 0.6792, 0.5719], ["O", 0.3722, 0.3366, 0.9633], ["O", 0.3823, 0.4356, 0.5503], ["Hf", 0.8234, 0.2182, 0.8277], ["O", 0.5918, 0.306, 0.9087], ["Hf", 0.562, 0.2551, 0.606], ["Hf", 0.3086, 0.1442, 0.8427], ["Hf", 0.8195, 0.9533, 0.7965], ["O", 0.4017, 0.5693, 0.7112], ["Si", 0.3396, 0.417, 0.597], ["Si", 0.6962, 0.4926, 0.5644], ["Si", 0.0691, 0.5366, 0.7873], ["Hf", 0.4632, 0.5973, 0.6595], ["O", 0.3032, 0.0578, 0.9574], ["O", 0.2618, 0.9404, 0.5555], ["O", 0.3152, 0.0714, 0.617], ["O", 0.1573, 0.0972, 0.8124], ["O", 0.0464, 0.3357, 0.9214], ["O", 0.2323, 0.8765, 0.6326], ["Hf", 0.2497, 0.8402, 0.6896], ["O", 0.423, 0.8513, 0.9471], ["Si", 0.5305, 0.8464, 0.6221]]}, "structure_after_r2scan": {"lattice_angstrom": [[12.219, 0.0, 0.0], [0.0, 12.219, 0.0], [0.0, 0.0, 33.514]], "sites_fractional": [["In", 0.992, 0.0053, 0.4548], ["In", 0.2557, 0.2802, 0.4443], ["In", 0.9858, 0.5433, 0.4742], ["In", 0.2511, 0.7524, 0.4467], ["In", 0.4865, 0.9899, 0.4486], ["In", 0.7281, 0.2222, 0.4574], ["In", 0.4971, 0.5037, 0.4453], ["In", 0.712, 0.7176, 0.4629], ["As", 0.1024, 0.3946, 0.4128], ["As", 0.3674, 0.1282, 0.4089], ["As", 0.1134, 0.8787, 0.4098], ["As", 0.3669, 0.623, 0.4028], ["As", 0.625, 0.3607, 0.4103], ["As", 0.8694, 0.1246, 0.4094], ["As", 0.6278, 0.8675, 0.4119], ["As", 0.8669, 0.6279, 0.4161], ["In", 0.0024, 0.2535, 0.3651], ["In", 0.2445, 0.9979, 0.3639], ["In", 0.9922, 0.7438, 0.3659], ["In", 0.2394, 0.4913, 0.3631], ["In", 0.499, 0.2477, 0.3633], ["In", 0.747, 0.9939, 0.3646], ["In", 0.5017, 0.751, 0.364], ["In", 0.75, 0.4969, 0.3676], ["As", 0.125, 0.125, 0.319], ["As", 0.375, 0.375, 0.319], ["As", 0.125, 0.625, 0.319], ["As", 0.375, 0.875, 0.319], ["As", 0.625, 0.125, 0.319], ["As", 0.875, 0.375, 0.319], ["As", 0.625, 0.625, 0.319], ["As", 0.875, 0.875, 0.319], ["In", 0.0, 0.0, 0.2734], ["In", 0.25, 0.25, 0.2734], ["In", 0.0, 0.5, 0.2734], ["In", 0.25, 0.75, 0.2734], ["In", 0.5, 0.0, 0.2734], ["In", 0.75, 0.25, 0.2734], ["In", 0.5, 0.5, 0.2734], ["In", 0.75, 0.75, 0.2734], ["As", 0.125, 0.375, 0.2279], ["As", 0.375, 0.125, 0.2279], ["As", 0.125, 0.875, 0.2279], ["As", 0.375, 0.625, 0.2279], ["As", 0.625, 0.375, 0.2279], ["As", 0.875, 0.125, 0.2279], ["As", 0.625, 0.875, 0.2279], ["As", 0.875, 0.625, 0.2279], ["In", 0.0, 0.25, 0.1823], ["In", 0.25, 0.0, 0.1823], ["In", 0.0, 0.75, 0.1823], ["In", 0.25, 0.5, 0.1823], ["In", 0.5, 0.25, 0.1823], ["In", 0.75, 0.0, 0.1823], ["In", 0.5, 0.75, 0.1823], ["In", 0.75, 0.5, 0.1823], ["As", 0.125, 0.125, 0.1367], ["As", 0.375, 0.375, 0.1367], ["As", 0.125, 0.625, 0.1367], ["As", 0.375, 0.875, 0.1367], ["As", 0.625, 0.125, 0.1367], ["As", 0.875, 0.375, 0.1367], ["As", 0.625, 0.625, 0.1367], ["As", 0.875, 0.875, 0.1367], ["In", 0.0001, 0.9986, 0.0925], ["In", 0.252, 0.2543, 0.0909], ["In", 0.0039, 0.4982, 0.0922], ["In", 0.2458, 0.7549, 0.0913], ["In", 0.5029, 0.9995, 0.0913], ["In", 0.7449, 0.2513, 0.0893], ["In", 0.502, 0.4968, 0.0886], ["In", 0.753, 0.747, 0.0906], ["As", 0.1233, 0.3748, 0.0456], ["As", 0.3942, 0.1395, 0.0482], ["As", 0.1177, 0.876, 0.0442], ["As", 0.3731, 0.6303, 0.048], ["As", 0.6272, 0.3709, 0.0361], ["As", 0.8693, 0.1155, 0.0483], ["As", 0.6321, 0.8772, 0.043], ["As", 0.8908, 0.631, 0.0469], ["In", 0.0007, 0.2307, 0.0027], ["In", 0.235, 0.0325, 0.0148], ["In", 0.0066, 0.7428, 0.9916], ["In", 0.2212, 0.5306, 0.005], ["In", 0.509, 0.2353, 0.9867], ["In", 0.7857, 0.9671, 0.9979], ["In", 0.501, 0.7537, 0.0028], ["In", 0.7878, 0.4877, 0.0028], ["Hf", 0.5759, 0.0713, 0.7869], ["Si", 0.7682, 0.0241, 0.5815], ["O", 0.4915, 0.9785, 0.5131], ["O", 0.5963, 0.9073, 0.6514], ["O", 0.1962, 0.5381, 0.7701], ["O", 0.9013, 0.3657, 0.9787], ["Si", 0.4027, 0.8182, 0.776], ["O", 0.6232, 0.5816, 0.4674], ["O", 0.8024, 0.4736, 0.7131], ["O", 0.1215, 0.6513, 0.4777], ["O", 0.5328, 0.0985, 0.9503], ["Hf", 0.6499, 0.4, 0.7909], ["Si", 0.0018, 0.6354, 0.5712], ["O", 0.8885, 0.4485, 0.9054], ["O", 0.2949, 0.5243, 0.9439], ["O", 0.7498, 0.0519, 0.9435], ["O", 0.9259, 0.3459, 0.5711], ["O", 0.6386, 0.3606, 0.582], ["Si", 0.3072, 0.4058, 0.5139], ["O", 0.1598, 0.1723, 0.9879], ["O", 0.9493, 0.1292, 0.9575], ["O", 0.2259, 0.2608, 0.8304], ["O", 0.0163, 0.6089, 0.8126], ["O", 0.3002, 0.1556, 0.6804], ["Si", 0.9352, 0.865, 0.6106], ["O", 0.5125, 0.7393, 0.5268], ["O", 0.6582, 0.9385, 0.8124], ["O", 0.6203, 0.7527, 0.5935], ["Hf", 0.8776, 0.8171, 0.9081], ["O", 0.8307, 0.6424, 0.8787], ["O", 0.2126, 0.3614, 0.5904], ["Hf", 0.7162, 0.3937, 0.674], ["O", 0.2605, 0.3397, 0.9028], ["Si", 0.3502, 0.409, 0.9283], ["O", 0.012, 0.7227, 0.9228], ["O", 0.5432, 0.1586, 0.5531], ["Si", 0.7973, 0.5466, 0.9105], ["O", 0.001, 0.4983, 0.7445], ["O", 0.1164, 0.836, 0.7173], ["O", 0.7644, 0.1035, 0.7748], ["Si", 0.3041, 0.9116, 0.6009], ["O", 0.6127, 0.1107, 0.4781], ["O", 0.8956, 0.7951, 0.7757], ["Si", 0.8726, 0.3469, 0.5243], ["O", 0.8182, 0.5738, 0.7775], ["O", 0.1563, 0.1221, 0.892], ["Hf", 0.2365, 0.8278, 0.8546], ["O", 0.8964, 0.9752, 0.739], ["O", 0.4863, 0.7377, 0.6567], ["Si", 0.1905, 0.6333, 0.5193], ["O", 0.0001, 0.216, 0.8428], ["Hf", 0.6431, 0.1285, 0.9007], ["O", 0.813, 0.9084, 0.5985], ["O", 0.4073, 0.2954, 0.725], ["O", 0.7916, 0.3346, 0.8061], ["O", 0.6091, 0.7356, 0.7377], ["O", 0.676, 0.4941, 0.9052], ["Si", 0.5877, 0.0669, 0.5238], ["O", 0.8648, 0.3791, 0.6454], ["O", 0.072, 0.39, 0.8063], ["Hf", 0.2428, 0.1868, 0.9358], ["Hf", 0.6548, 0.079, 0.6757], ["O", 0.1239, 0.5042, 0.8775], ["O", 0.3626, 0.874, 0.4652], ["O", 0.8331, 0.2354, 0.5045], ["O", 0.6637, 0.1427, 0.8408], ["O", 0.09, 0.8828, 0.8582], ["O", 0.999, 0.5287, 0.6024], ["O", 0.802, 0.1356, 0.697], ["O", 0.5163, 0.7389, 0.8783], ["Hf", 0.958, 0.8232, 0.7153], ["O", 0.9542, 0.743, 0.5929], ["O", 0.4778, 0.9256, 0.7649], ["O", 0.5169, 0.631, 0.9624], ["O", 0.8876, 0.855, 0.9698], ["O", 0.6105, 0.5013, 0.6545], ["O", 0.0107, 0.9997, 0.513], ["O", 0.3697, 0.4014, 0.4712], ["Hf", 0.6421, 0.8326, 0.8629], ["Si", 0.8825, 0.556, 0.7349], ["Si", 0.5944, 0.6774, 0.7814], ["O", 0.0216, 0.953, 0.5902], ["O", 0.2642, 0.7067, 0.8941], ["O", 0.1633, 0.6745, 0.9796], ["O", 0.7195, 0.8218, 0.9141], ["O", 0.9072, 0.0348, 0.8239], ["Si", 0.5847, 0.4044, 0.8922], ["Hf", 0.1177, 0.3466, 0.8665], ["O", 0.3825, 0.948, 0.6848], ["O", 0.685, 0.7175, 0.8152], ["Si", 0.624, 0.7, 0.548], ["O", 0.3205, 0.9511, 0.8738], ["O", 0.6536, 0.9642, 0.721], ["O", 0.4358, 0.8649, 0.5945], ["O", 0.8324, 0.8374, 0.8477], ["O", 0.4159, 0.2961, 0.6159], ["O", 0.6964, 0.0906, 0.614], ["O", 0.6146, 0.5671, 0.5543], ["Hf", 0.4264, 0.9899, 0.9218], ["O", 0.5602, 0.1396, 0.7258], ["O", 0.4967, 0.1059, 0.6479], ["O", 0.5906, 0.5471, 0.78], ["O", 0.3774, 0.7769, 0.7305], ["Si", 0.3747, 0.0631, 0.6591], ["O", 0.2323, 0.6483, 0.6834], ["Si", 0.9977, 0.0496, 0.5575], ["Hf", 0.1345, 0.6135, 0.9205], ["Hf", 0.4254, 0.6853, 0.9201], ["O", 0.2048, 0.2285, 0.7446], ["O", 0.622, 0.3592, 0.7268], ["Hf", 0.2563, 0.5192, 0.7155], ["O", 0.2243, 0.2975, 0.51], ["O", 0.2964, 0.7065, 0.51], ["O", 0.9268, 0.9848, 0.9019], ["O", 0.9549, 0.1807, 0.7583], ["O", 0.554, 0.2594, 0.7845], ["O", 0.9457, 0.5986, 0.5302], ["Hf", 0.535, 0.8584, 0.709], ["Si", 0.9733, 0.4086, 0.9402], ["O", 0.8055, 0.5932, 0.9553], ["O", 0.0536, 0.5043, 0.9567], ["O", 0.2366, 0.3738, 0.6899], ["O", 0.2167, 0.5019, 0.5192], ["Si", 0.8594, 0.1055, 0.7381], ["O", 0.3674, 0.5049, 0.6217], ["O", 0.4323, 0.0933, 0.8124], ["Si", 0.869, 0.0894, 0.9246], ["O", 0.568, 0.978, 0.8871], ["O", 0.7693, 0.4303, 0.5233], ["Hf", 0.0981, 0.2212, 0.7871], ["O", 0.4618, 0.4509, 0.9063], ["O", 0.816, 0.1711, 0.8906], ["O", 0.6444, 0.2505, 0.6589], ["Si", 0.8966, 0.4438, 0.6065], ["Hf", 0.8656, 0.6772, 0.8179], ["O", 0.9422, 0.8626, 0.6585], ["Si", 0.2859, 0.2618, 0.7085], ["Hf", 0.3924, 0.8433, 0.5237], ["Hf", 0.1015, 0.3124, 0.5526], ["O", 0.0755, 0.1596, 0.5603], ["O", 0.6924, 0.0033, 0.5422], ["O", 0.2907, 0.833, 0.8002], ["O", 0.7279, 0.741, 0.5228], ["O", 0.4774, 0.7278, 0.7984], ["O", 0.9927, 0.3816, 0.5044], ["O", 0.7898, 0.5126, 0.593], ["O", 0.9104, 0.6686, 0.7113], ["O", 0.3742, 0.1449, 0.8965], ["Si", 0.5307, 0.2658, 0.7365], ["O", 0.875, 0.0932, 0.5676], ["O", 0.5879, 0.3965, 0.8452], ["Hf", 0.0454, 0.0407, 0.8574], ["O", 0.1313, 0.6604, 0.5608], ["O", 0.3692, 0.315, 0.9628], ["O", 0.3885, 0.4078, 0.5509], ["Hf", 0.8268, 0.1915, 0.827], ["O", 0.6018, 0.2871, 0.9153], ["Hf", 0.5614, 0.2298, 0.6061], ["Hf", 0.3016, 0.1172, 0.8432], ["Hf", 0.8157, 0.9295, 0.7946], ["O", 0.4143, 0.5308, 0.7111], ["Si", 0.3432, 0.3926, 0.5975], ["Si", 0.6957, 0.4671, 0.563], ["Si", 0.0722, 0.513, 0.7855], ["Hf", 0.4711, 0.5704, 0.6598], ["O", 0.3039, 0.0404, 0.9579], ["O", 0.2681, 0.905, 0.5552], ["O", 0.3123, 0.0355, 0.6172], ["O", 0.1523, 0.0712, 0.8118], ["O", 0.049, 0.3126, 0.9215], ["O", 0.2405, 0.8357, 0.632], ["Hf", 0.2534, 0.8062, 0.6897], ["O", 0.4229, 0.8336, 0.9484], ["Si", 0.5389, 0.8194, 0.6219]]}, "definitions": "The barrier for holes is the channel's valence edge less the insulator's, and that for electrons is the insulator's conduction edge less the channel's. By our own rule, the glass's valence edge passes over one filled level for every 20 anions, which in oxides usually puts it 0.2 to 0.7 eV under the highest, and with nitrogen can put it further. Its conduction edge passes over up to as many empty levels that are spread over fewer than ten atoms.", "run_times": ["r²SCAN and HSE06 on the channel's crystal in our DFT code (8 atoms): 52 s on 16 vCPUs (AMD EPYC).", "melt, quench and vibrations of the glass with PET-MAD, 6 runs (108 atoms): 848 to 2,033 s each on 4 vCPUs (AMD EPYC, Intel Xeon).", "r²SCAN relaxation of the glass in our DFT code, 6 runs (108 atoms): 125 to 521 s each on 16 vCPUs (AMD EPYC, Intel Xeon).", "levels of the glass in our DFT code, once with HSE06 and twice with dielectric-dependent PBE0, 6 runs (108 atoms): 339 to 556 s each on 16 vCPUs (AMD EPYC).", "melt and quench of the insulator on the channel with PET-MAD, 10 runs (262 atoms): 692 to 3,668 s each on 16 vCPUs (AMD EPYC, Intel Xeon).", "r²SCAN relaxation of the stack in our DFT code, 10 runs (262 atoms): 321 to 1,070 s each on 16 vCPUs (AMD EPYC, Intel Xeon)."]}